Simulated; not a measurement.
{"formula": "W2Ga2Al7", "space_group": "C2/m", "property": "optical response and colour of a metal", "method": {"name": "r²SCAN", "program": "dft", "known_error": "In our tests on 21 metals, its reflectance near 633 nm missed the measured one by 4 percentage points in the median, but by 19 to 28 in copper, TiN and AuAl₂, and in an earlier test by 38 in VN."}, "notes": ["The spectrum is that of independent particles, without local fields or spin–orbit coupling. The free electrons' damping isn't calculated, but taken as 0.1 eV. The transitions between bands are smeared by 0.1 eV, and their lifetimes, which would smooth peaks and dips, are left out.", "A reflectance is a flat surface's at normal incidence, and the colour is that of its mirror reflection in daylight. They and ε are means over polarisations. The film is free-standing and has that mean ε, and the sunlight is AM1.5G. The sphere is far smaller than the wavelength, and a value for a range is a mean over photon energy. The dip is the lowest clear local minimum from 390 to 750 nm, and its place is only rough.", "The lowest plasmon is taken as the first energy at which ε₁ rises through zero with an ε₂ under 2, or under 5 if that zero is sharp. The strongest peak of energy loss can lie far higher. Over 8 eV ε₁ often grazes zero, so the plasmon can be many eV wide, and another zero could have counted. Its energy hasn't been tested against measurement."], "structure": {"cell": {"a": 7.051, "b": 8.144, "c": 6.551, "beta": 110.55}, "sites": [["W", "4i", 0.3895, 0, 0.6979], ["Ga", "4g", 0, 0.2641, 0], ["Al", "2c", 0, 0, 0.5], ["Al", "4i", 0.2107, 0, 0.9859], ["Al", "8j", 0.1906, 0.3038, 0.6588]], "relaxed_in": "r²SCAN", "starting_structure": "a calculated one from the Alexandria database"}, "values": {"unscreened_plasma_energy_of_free_electrons_eV": 3.47, "least_unscreened_plasma_energy_over_polarisations_eV": 2.42, "polarisation_of_plasmon_and_onset": "in the direction in which the crystal conducts best", "lowest_plasmon_eV": 17.77, "interband_onset_eV": null, "reflectance_percent": {"450 nm": 50, "550 nm": 50, "633 nm": 48, "650 nm": 49}, "permittivity_at_633_nm": {"ε1": 12, "ε2": 19}, "dip_in_reflectance": {"wavelength_nm": 610, "reflectance_percent": 47}, "interband_ε2": {"0.5 eV": 33, "0.75 eV": 20, "1 eV": 18, "1.25 eV": 21, "1.5 eV": 21, "2 eV": 18, "3 eV": 21, "5 eV": 18}, "colour_CIELAB": {"L*": 76, "a*": -2, "b*": -1, "C*": 2}, "sunlight_absorbed_by_an_opaque_piece_percent": 49, "daylight_through_a_10_nm_film_percent": 20, "width_of_hyperbolic_range_eV": 0.0, "absorption_of_a_small_sphere_in_water_um2_per_um3": {"400 to 700 nm": 8.7, "700 to 1350 nm": 4.0}, "mean_interband_ε2_from_800_to_2500_nm": 21}, "ground_state": {"method": "r²SCAN", "program": "dft", "energy_above_hull_meV_per_atom": 104, "magnetic_order": "none"}, "notes_on_the_results": {"notes": ["The free electrons' plasma energy is 3.47 eV (4.1 at 42° from a, 3.6 along b and 2.4 at 21° from c). The plasmon is given for light polarised in the direction in which the crystal conducts best. That polarisation's ε₁ first rises through zero at 0.94 eV, but with an ε₂ of 30 that is too damped to count as a plasmon. The lowest zero that is sharp, or has little loss, is the plasmon at 17.77 eV.", "Up to 8 eV, the mean ε₂ of the transitions between bands has a local peak of 23 at 2.5 eV. For light polarised in the direction in which the crystal conducts best, the ε₂ of the transitions between bands is already over 1 at 0.3 eV, the lowest energy that is looked at, so no onset is given. A clear window, in which it stays under 1 just above the plasmon, is looked for only where the plasmon lies under 5 eV.", "The absorption of a small sphere of it in water has no strong, clear peak between 0.5 and 5 eV, but rises to 29 μm² per μm³ by 5 eV. The sphere's plasmon needs ε₁ near −3.5 and a small ε₂.", "From 3.51 eV to 4.43 eV, ε₁ is negative for one polarisation and positive for another, and that is the widest of several such stretches. But to count as hyperbolic it has to be larger in size than ε₂ in both, and no such range is 0.05 eV wide. Within that stretch it comes nearest at 4.17 eV, where ε is −2.4 + 20i at 3° from a and 2.8 + 22i nearly perpendicular to the ab plane."]}, "run_times": {"this_property": ["r²SCAN single point with independent-particle optics (11 atoms, 360 k-points, 103 bands, k·p interpolation between the k-points): 23 s on 16 vCPUs (AMD EPYC)."]}}